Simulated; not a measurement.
{"formula": "Na3RuH7", "space_group": "P4_2/mnm", "property": "Seebeck coefficient against doping and temperature", "of": {"carriers": "holes"}, "method": {"name": "Boltzmann equation at a constant relaxation time, on HSE06's bands with spin–orbit coupling, as our own script fitted them to its levels and r²SCAN's", "program": "The DFT code and BoltzTraP2 26.3.1", "known_error": "In our only tests with gaps over 1 eV in r²SCAN, on three oxides and TiCoSb, whose gaps reach 2.2 eV, it fell short of all 14 measured coefficients, typically by a third. Our checks add no k-points between the lines that a note describes, so a value can occasionally be off by several times what they show, above all where many bands cross near an edge, as in a supercell."}, "notes": ["Each mass is that of one parabolic band with as many holes and the same conductivity or Seebeck coefficient.", "The values without an axis are for grains of all orientations side by side.", "While one sign of carrier conducts, the coefficient depends on how the relaxation time changes with energy, and not on its length. The second set of values has scattering in proportion to the density of states, which in doped crystals missed measurements by more, nearly always falling short, and sometimes had the wrong sign.", "Doping only moves the Fermi level in the static crystal's bands, which is crude at 10²¹ per cm³. Phonon drag and polarons are left out, and whether the crystal can be so doped or so heated isn't calculated.", "The remaining notes are on the crystal's structure and ground state.", "The gap in r²SCAN is typically 20 to 30% too narrow, by our tests."], "caution": "Some of these results are doubtful; see the notes after them.", "structure": {"cell": {"a": 9.477, "c": 5.244}, "sites": [["Na", "4f", 0.1158, 0.1158, 0], ["Na", "8i", 0.2003, 0.4663, 0], ["Ru", "4g", 0.2018, 0.7982, 0], ["H", "4g", 0.3248, 0.6752, 0], ["H", "8i", 0.0688, 0.6747, 0], ["H", "8j", 0.2577, 0.2577, 0.207], ["H", "8j", 0.3955, 0.3955, 0.3027]], "relaxed_in": "r²SCAN", "starting_structure": "a measured one, of the deuterated compound, from the Crystallography Open Database"}, "values": {"net_doping_per_cm3": [1e+18, 1e+19, 1e+20, 1e+21], "seebeck_coefficient_microvolt_per_K": {"300 K": [873, 675, 476, 276], "600 K": [894, 696, 497, 297], "900 K": [906, 707, 508, 308]}, "seebeck_coefficient_with_scattering_by_density_of_states_microvolt_per_K": {"300 K": [893, 694, 496, 294], "600 K": [915, 717, 518, 318], "900 K": [928, 730, 531, 331]}, "seebeck_coefficient_by_axis_microvolt_per_K": {"a": {"300 K": [892, 693, 495, 293], "600 K": [895, 696, 498, 296], "900 K": [898, 700, 501, 300]}, "c": {"300 K": [845, 647, 448, 248], "600 K": [894, 695, 497, 298], "900 K": [918, 720, 521, 322]}}, "conductivity_over_relaxation_time_1e18_per_ohm_m_s": {"300 K": [0.0004, 0.004, 0.04, 0.4], "600 K": [0.00036, 0.0036, 0.035, 0.35], "900 K": [0.0003, 0.003, 0.03, 0.3]}, "conductivity_over_relaxation_time_by_axis_1e18_per_ohm_m_s": {"a": {"300 K": [0.00036, 0.0036, 0.036, 0.37], "600 K": [0.00034, 0.0034, 0.034, 0.34], "900 K": [0.00029, 0.0029, 0.029, 0.28]}, "c": {"300 K": [0.00048, 0.0048, 0.048, 0.46], "600 K": [0.00038, 0.0038, 0.038, 0.37], "900 K": [0.00033, 0.0033, 0.033, 0.33]}}, "fermi_level_below_the_valence_band_top_eV": {"300 K": [-0.22, -0.16, -0.1, -0.03], "600 K": [-0.46, -0.34, -0.22, -0.1], "900 K": [-0.72, -0.54, -0.36, -0.18]}, "conductivity_mass_in_electron_masses": {"300 K": [70, 70, 70, 70], "600 K": [79, 79, 79, 80], "900 K": [93, 93, 93, 94]}, "seebeck_mass_in_electron_masses": {"300 K": [19, 19, 19, 18], "600 K": [11, 11, 11, 11], "900 K": [8.1, 8.1, 8.1, 7.8]}, "highest_power_factor_over_relaxation_time_1e10_W_per_m_K2_s": {"300 K": 3.0, "600 K": 3.1, "900 K": 2.8}, "doping_at_that_power_factor_per_cm3": {"300 K": 1e+21, "600 K": 1e+21, "900 K": 1e+21}, "seebeck_coefficient_at_that_power_factor_microvolt_per_K": {"300 K": 276, "600 K": 297, "900 K": 308}, "gap_of_these_bands_eV": 3.96}, "ground_state": {"method": "r²SCAN", "program": "dft", "energy_above_hull_meV_per_atom": 0, "magnetic_order": "none"}, "notes_on_the_results": {"notes": ["The holes are so heavy that they may hop rather than move in bands, which the calculation assumes.", "The bands are r²SCAN's, corrected by a fit to HSE06's own levels at 35 k-points. Near the edges the fit misses a point that is left out of it by about 4 meV, on average.", "The bands have a gap of 3.96 eV, against a gap of 2.87 eV in r²SCAN with spin–orbit coupling.", "Within 0.3 eV of their top, the valence bands have maxima at Γ (one valley, shared by 2 bands), at Z (one valley, 0.02 eV lower), at a point near k = (0, 0, 0.21) (one valley, 0.05 eV lower), at M (one valley, 0.06 eV lower) and further off at other points. Here k is in the reciprocal axes of the conventional cell. Valleys with a barrier of under 15 meV between them count as one. Where two bands cross, the interpolation can make the crossing look like a valley.", "The sums count the calculated bands' states within 1.2 eV of the band edges, with BoltzTraP2's limit on the Fermi function's argument (fd._FD_XMAX) set to 60. For the second set, our script finds the mean squared velocity at each energy in bins of 0.005 meV, on up to eight randomly shifted k-meshes.", "BoltzTraP2 interpolated the bands from 650 k-points that symmetry leaves distinct, and misses further points near the edges by about 1 meV. The crystal's lattice planes lie up to 9.5 Å apart, so each k-point near a band edge was put on a line of 16 across the zone, at right angles to those planes. As a check, the sums were repeated with lines of half as many, with other random shifts. That changes the given tables of Seebeck coefficients and conductivities by 2% or less, with a coefficient's size taken as at least 86 μV/K and at most 500.", "The highest power factor is sought among the dopings of 10¹⁷ to 10²¹ per cm³ that give the coefficient the carriers' own sign, and leave the Fermi level within 0.5 eV of the gap. At 300, 600 and 900 K it is still rising at one of those limits."]}, "run_times": {"this_property": ["r²SCAN+SOC single point with band energies, 6 runs (44 atoms, 24 k-points): from 20 s (bands at 4 k-points) to 99 s (bands at 77 k-points) on 16 vCPUs (Intel Xeon), summing to 4.2 min.", "Gaussian-process model of a hybrid's correction to the bands, 3 runs: 2 s each on 4 vCPUs (AMD EPYC), summing to 6 s.", "HSE06+SOC single point with band energies, 3 runs (44 atoms, 8 k-points, light settings): from 2.7 min (bands at 9 k-points) to 4.2 min (bands at 12 k-points) on 32 vCPUs (Intel Xeon), summing to 9.8 min.", "r²SCAN+SOC single point with band energies, 7 runs (44 atoms, 24 k-points, bands at 75 k-points): 71 s to 3.4 min each on 16 vCPUs (Intel Xeon), summing to 16 min.", "BoltzTraP2, band interpolation and Boltzmann transport, 2 runs (44 atoms, 15 bands): 17 s (650 irreducible k-points) and 18 s (328 irreducible k-points) on 4 vCPUs (AMD EPYC).", "BoltzTraP2, band interpolation and search for valleys (44 atoms, 15 bands, 131 irreducible k-points): 3 s on 4 vCPUs (AMD EPYC).", "Together these used 11 vCPU-hours."]}}